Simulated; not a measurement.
{"formula": "GeTaF7", "space_group": "P2_1/m", "property": "one free layer's structure and bands, and the energy to peel it off the crystal", "method": {"name": "r²SCAN+rVV10, with HSE06 for the gap that is marked so", "program": "dft", "known_error": "In our tests its exfoliation energies lay within the wide scatter of measurements for three crystals and 35% under the one measurement for a fourth, the gaps of 11 monolayers were on average a fifth narrower than tunnelling spectra give on a substrate (which itself narrows them), and the ionisation energies of three dichalcogenides were within 0.15 eV of the usual values on a substrate, so that with the narrow gaps their affinities came out 0.4 to 0.6 eV too large, while wide-gap BN's ionisation energy was 1.5 eV too small. Those tests were all without HSE06."}, "notes": ["X lies along the layer's a, and Y along its b.", "The layer's other figures leave out spin–orbit coupling.", "The layer was relaxed with about 14 Å of vacuum between its images, keeping its symmetry, and wasn't tested for distortions or unstable vibrations. Its cell is converged to about 0.3% by its stress, with any steps made between relaxations in fixed cells.", "The space group and the ground state are the bulk crystal's, as are the sizes of the errors in the later notes, though their warnings about the method hold for the layer too.", "The remaining notes are on the crystal's structure and ground state.", "The gap of a halide in r²SCAN+rVV10 is typically 25 to 35% too narrow, by our tests."], "caution": "Some of these results are doubtful; see the notes after them.", "structure": {"free_layer": {"layer_group_in_its_standard_setting": "p2_1/m11", "cell": {"a": 6.529, "b": 7.109, "gamma": 90.0}, "columns": ["element", "x", "y", "height_Å"], "atoms": [["Ge", 0.1669, 0.75, -1.779], ["Ge", 0.8331, 0.25, 1.779], ["Ta", 0.2999, 0.25, -0.308], ["Ta", 0.7001, 0.75, 0.308], ["F", 0.5029, 0.25, -1.591], ["F", 0.1763, 0.0588, -1.498], ["F", 0.1763, 0.4412, -1.498], ["F", 0.7179, 0.554, -0.929], ["F", 0.7179, 0.9459, -0.929], ["F", 0.409, 0.75, -0.768], ["F", 0.0214, 0.75, -0.177], ["F", 0.9786, 0.25, 0.177], ["F", 0.591, 0.25, 0.768], ["F", 0.2821, 0.0541, 0.929], ["F", 0.2821, 0.4459, 0.929], ["F", 0.8237, 0.5588, 1.498], ["F", 0.8237, 0.9412, 1.498], ["F", 0.4971, 0.75, 1.591]], "relaxed_in": "r²SCAN+rVV10"}, "bulk_crystal": {"cell": {"a": 4.964, "b": 7.149, "c": 6.554, "beta": 92.58}, "sites": [["Ge", "2e", 0.1206, 0.25, 0.1687], ["Ta", "2e", 0.5538, 0.25, 0.6975], ["F", "2e", 0.3775, 0.25, 0.3977], ["F", "2e", 0.4289, 0.25, 1.0021], ["F", "2e", 0.8414, 0.25, 0.5228], ["F", "4f", 0.2088, 0.5635, 0.1592], ["F", "4f", 0.3137, 0.0485, 0.6944]], "relaxed_in": "r²SCAN+rVV10", "starting_structure": "a guess, made by putting other elements into another crystal's structure, and relaxing or resizing it with learned potentials"}}, "values": {"exfoliation_energy_meV_per_Å2": 23.3, "exfoliation_energy_meV_per_atom": 61, "exfoliation_energy_without_relaxing_the_layer_meV_per_Å2": 29.0, "layer_band_gap_eV": 5.06, "layer_gap_is_direct": null, "layer_least_direct_gap_eV": 5.15, "layer_least_direct_gap_at": "a point 0.5 of the way from Γ to X", "layer_band_gap_hse06_eV": 6.03, "layer_band_gap_with_spin_orbit_eV": 4.97, "layer_ionisation_energy_eV": 8.19, "layer_electron_affinity_eV": 3.13, "layer_magnetic_order": "none", "layer_thickness_between_outermost_nuclei_Å": 3.56, "layer_strain_when_freed_percent": {"least": -0.5, "greatest": -0.4}, "layer_spacing_in_the_crystal_Å": 4.96, "shortest_contact_between_layers_Å": 2.76}, "ground_state": {"method": "r²SCAN+rVV10", "program": "dft", "energy_above_hull_meV_per_atom": 5, "magnetic_order": "none"}, "notes_on_the_results": {"notes": ["The layer's gap comes out indirect, with its valence top at Γ and its conduction bottom at X, but by under 0.1 eV, too little for the method to settle.", "In HSE06, by the DFT code, at the same positions and without spin–orbit coupling, the layer's gap is 6.03 eV, indirect by 0.10 eV. The crystal's gap in HSE06 is 5.87 eV.", "In the DFT code's r²SCAN+rVV10, the layer's gap is 4.97 eV with spin–orbit coupling and 5.06 eV without.", "The shortest contact between the crystal's layers is Ge–F, which may be partly a chemical bond, unlike those in the van der Waals crystals of our tests."]}, "run_times": {"this_property": ["r²SCAN+rVV10 single point, 7 runs (18 atoms, 96 k-points): 7 to 11 s each on 16 vCPUs (AMD EPYC), summing to 62 s.", "r²SCAN+rVV10 single point, 3 runs (18 atoms, cell with vacuum): from 18 s (8 k-points) to 24 s (16 k-points) on 4 vCPUs (AMD EPYC), summing to 66 s.", "r²SCAN+rVV10 relaxation in a fixed cell, 4 runs (18 atoms, 16 k-points, cell with vacuum): from 13 s (6 steps) to 19 s (8 steps) on 16 vCPUs (AMD EPYC), summing to 60 s.", "r²SCAN+rVV10 single point with band energies, 4 runs (18 atoms, cell with vacuum): from 13 s (16 k-points, bands at 31 k-points) to 20 s (12 k-points, bands at 56 k-points) on 16 vCPUs (AMD EPYC), summing to 67 s.", "HSE06 single point with band energies (18 atoms, 9 k-points, bands at 2 k-points, cell with vacuum): 23 s on 32 vCPUs (AMD EPYC).", "HSE06 single point with band energies (18 atoms, 24 k-points, bands at 3 k-points): 16 s on 16 vCPUs (AMD EPYC).", "r²SCAN+rVV10+SOC single point with band energies (18 atoms, 8 k-points, bands at 15 k-points, cell with vacuum): 25 s on 16 vCPUs (AMD EPYC).", "Together these used 78 vCPU-minutes."]}}